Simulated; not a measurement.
{"step": "Si3H8* → SiH3SiHSiH3* + H*", "covered_by": "Cl*, 10 in the cell, or 8.0 a nm²", "face": "tetragonal WSi₂(112)", "about": "Part of a network of reactions for the thermal atomic layer deposition of WSi2 on itself. The slab was cut from the crystal at rev-vdW-DF2's lattice (a = 3.226, c = 7.858 Å), and is 8.4 Å thick, with its lowest 57% of atoms held and Si outermost. In rev-vdW-DF2 it had the lowest surface energy of 19 endings of 9 low-index faces that aren't polar, each in its smallest cell, at chemical potentials midway between those of the film's equilibria with its two neighbouring solids. In rev-vdW-DF2's tests of this slab with Cl, CO and an adatom, a finer k-mesh than the energies' moved an energy of adsorption by up to 0.005 eV (0.3%), a wider cell (where the site was the same) by 0.04 eV (2.4%), and more held layers by 0.09 eV (5.5%), where the percentages are of those energies' mean size. Its outer atoms shift off their symmetric places, in patterns that lie within 0.02 eV a cell of one another. The film is taken to be this form of the crystal, though it may grow in another, or be amorphous.", "method": "Plane-wave PAW DFT in our DFT code. rev-vdW-DF2 made the structures and vibrations, from starts that learned potentials proposed, and r²SCAN+rVV10, optB88-vdW and RPBE are single points on those structures. optB88-vdW is close kin to rev-vdW-DF2, so their agreement shows little. RPBE has no dispersion, so it binds large fragments too weakly, to the slab and to each other. A star marks what is adsorbed. Energies are electronic, with no zero-point energy unless they say so. PET-MAD ran with D3 dispersion. The slab is W24Si60, with its lowest 48 atoms held, in a cell of 1.24 nm² by 27.5 Å, with a dipole correction. Its k-mesh is 2×2 shifted for structures and 3×3 for energies, which are extrapolated from a Gaussian smearing of 0.2 eV. Each energy had a search for lower electronic states. rev-vdW-DF2's also tested for a magnet, and the other methods have spin only where it found one. In a bond or a structure the slab's atoms are marked (s) and the layer's (l), and z is from the slab's highest atom under the layer alone. Atoms count as bonded within 1.22 times the sum of their covalent radii plus 0.1 Å, and hollows of different stacking aren't told apart. Wavenumbers are with the slab held still, so by the reduced mass the stretch of a bond to one of its atoms is too low, by up to about half where that atom is much the lighter. The layer is held still too, so the stretch of a heavy atom's bond to one of its light atoms can be several times too low. The layer's copies are spectators, and whatever the equation names is added to them. Every structure has that same count, which stay whole on the slab but are arranged anew, and its energy is taken against the layer alone, as its own search arranged it, which needn't be the lowest way. What is added can squeeze the spectators into the rest of a small cell, which can cost more than on a wide face at this coverage. Only a metal atom that is added, bare or in a complex, may bond to spectators, and not if one of its ligands is their like. Any other bond to one counts as another species, and so as another step. Whether such a layer would form, or last at a process's temperature, isn't tested here. Each reactant and product is at its lowest found, in a cell of its own with the whole layer. But Si3H8* was sought by landing the free molecule, so a lower form may lie behind a barrier. A path may pass through such a form, and the values still count from the given one.", "the_layer_alone_in_rev-vdW-DF2": {"copies_by_their_bonds": {"Cl to 1 Si": 9, "Cl to 1 Si and 1 W": 1}, "it_rebuilds_the_face": "It moves atoms of the slab by up to about 1.8 Å."}, "search": "The learned potential PET-MAD began 18 scans and 40 guesses with the bonds half made, tried tops in 112 further arrangements of the spectators, and refined the lowest. DFT tried 2 of its lowest paths, and a lower one may exist. Moves between sites, of the spectators too, are taken to be faster than the step.", "known_errors": ["Against 15 barriers of small molecules on Ru, Rh, Ir and NiAl, derived from measurements (three are those of functionals that match molecular beams, one of them RPBE), the mean absolute error was 0.41 eV (46% of the mean size) in rev-vdW-DF2, 0.50 (55%) in r²SCAN+rVV10, 0.35 (39%) in optB88-vdW and 0.16 (18%) in RPBE. On average rev-vdW-DF2 put the 7 from the gas 0.56 eV (77%) too low, the 5 splittings on the surface 0.29 eV (31%) too low and the 3 recombinations 0.28 eV (22%) too high. In rev-vdW-DF2, 29 differences between them of over 0.2 eV (0.87 on average) were 58% off, and 86% had the right sign. So rev-vdW-DF2 missed our pass mark (0.2 eV and 25%, with differences under 50% off and 85% right in sign). RPBE met it. Trends between faces are barely tested. No measured case had a halogen, a precursor or a large ligand, or was on Mo or a silicide.", "That check is of clean faces. Among spectators only two values were checked, water's binding among O on Ru and CO's barrier to burning among O on Rh (with 0.44 of a layer, against the measured 0.5), and the mean absolute error was 0.18 eV (20% of the mean size) in rev-vdW-DF2, 0.33 (37%) in r²SCAN+rVV10, 0.18 (21%) in optB88-vdW and 0.27 (30%) in RPBE. These are too few for a pass.", "A lower arrangement may exist. A fragment that is no step's reactant has seldom had such a start.", "Of 161 random states and tops on covered faces, a search twice as long from another seed found one lower by over 0.1 eV for 29 (18%), by 1.12 eV at most, and only a higher one for 25. It found one for 1 of the 2 that had none.", "In 14 random cases with no spin in the narrower cells, VASP's r²SCAN+rVV10 gave the saddles' heights over their two ends within 0.008 eV of this program's on average (1.0% of their mean size), and 0.04 eV at worst."], "outcome": "The top is a saddle that was converged on DFT's forces, with a negative curvature along its mode. DFT relaxations from its two sides gave the structures before and after it. Those could stop at 0.05 eV/Å, so either may be a shelf and no true minimum.", "top_above_the_reactants_eV": {"covered": {"r²SCAN+rVV10": 1.68, "optB88-vdW": 1.65, "RPBE": 2.31}, "clean": {"rev-vdW-DF2": 0.31, "r²SCAN+rVV10": 0.32, "optB88-vdW": 0.39, "RPBE": 0.42}}, "top_above_the_free_molecule_eV": {"covered": {"r²SCAN+rVV10": 1.2, "optB88-vdW": 1.01, "RPBE": 2.66, "signs": "agree"}, "clean": {"rev-vdW-DF2": -0.23, "r²SCAN+rVV10": -0.2, "optB88-vdW": -0.24, "RPBE": 0.7}}, "top_above_the_products_eV": {"covered": {"r²SCAN+rVV10": 1.54, "optB88-vdW": 1.16, "RPBE": 1.03}, "clean": {"rev-vdW-DF2": 1.63, "r²SCAN+rVV10": 1.81, "optB88-vdW": 1.69, "RPBE": 1.73}}, "reaction_energy_eV": {"covered": {"r²SCAN+rVV10": 0.14, "optB88-vdW": 0.49, "signs": "agree"}, "clean": {"r²SCAN+rVV10": -1.5, "optB88-vdW": -1.3, "RPBE": -1.31}}, "rise_of_the_top_from_the_clean_face_eV": {"r²SCAN+rVV10": 1.4, "optB88-vdW": 1.25, "RPBE": 1.96, "signs": "agree"}, "rates": {"about": "By transition-state theory, at kT/h over the highest in free energy of the top and the two sides, with no tunnelling, diffusion or count of equivalent paths. Where two fragments meet, a constant is per site, and is to be multiplied by both coverages. The adsorbate's atoms vibrate harmonically on a rigid slab, with imaginary modes and those under 50 cm⁻¹ raised to that, which understates the entropy of what is loosely bound. They leave out the layer's own vibrations and the entropy of its arrangements.", "°C": [200, 300, 400], "forward": {"rev-vdW-DF2_zero_point_change_to_the_top_eV": -0.03, "rev-vdW-DF2_prefactor_over_the_top_at_300_°C_per_s": "1.6e+11", "log10_rate_constant_per_s": {"rev-vdW-DF2": [-5.1, -2.3, -0.3], "r²SCAN+rVV10": [-6.3, -3.3, -1.1], "optB88-vdW": [-6.1, -3.1, -0.9], "RPBE": [-13.0, -8.8, -5.8], "range": [7.9, 6.5, 5.5], "range_without_RPBE": [1.2, 1.0, 0.8]}}, "backward": {"rev-vdW-DF2_zero_point_change_to_the_top_eV": -0.04, "rev-vdW-DF2_prefactor_over_the_top_at_300_°C_per_s": "1.2e+13", "log10_rate_constant_per_s": {"rev-vdW-DF2": [-0.1, 2.3, 3.9], "r²SCAN+rVV10": [-3.0, -0.1, 1.9], "optB88-vdW": [1.1, 3.2, 4.7], "RPBE": [2.4, 4.3, 5.7], "range": [5.4, 4.4, 3.8], "range_without_RPBE": [4.1, 3.3, 2.8]}}, "from_the_gas": {"about": "Of an ideal gas that is trapped at every collision, and then either leaves or takes this step, on 15 sites a nm². It assumes a free way to where the path begins, which may be a ready hole in the layer, so the real chance may be orders of magnitude lower.", "collisions_per_site_and_s_at_10_Pa": [8400.0, 7600.0, 7000.0], "log10_chance_per_collision_if_the_way_in_is_free": {"rev-vdW-DF2": [-17.1, -15.0, -13.4], "r²SCAN+rVV10": [-18.3, -16.0, -14.3], "optB88-vdW": [-16.3, -14.3, -12.8], "RPBE": [-33.9, -28.8, -25.2], "range": [17.6, 14.5, 12.4], "range_without_RPBE": [2.0, 1.7, 1.5]}}}, "in_rev-vdW-DF2": {"apart": {"Si3H8*": "it lies clear of the slab", "H*": "H to 1 Si", "SiH3SiHSiH3*": "Si to 1 Si"}, "along_the_path": {"before": {"eV_against_the_top_on_the_structures_mesh": -1.04, "parting_Si5–H7_Å": 1.52, "bonded": "no bond to the slab"}, "top": {"eV_against_the_top_on_the_structures_mesh": 0.0, "parting_Si5–H7_Å": 2.04, "bonded": "Si to 1 Si; H to 1 Si"}, "after": {"eV_against_the_top_on_the_structures_mesh": -0.91, "parting_Si5–H7_Å": 3.97, "bonded": "Si to 1 Si; H to 1 Si"}}, "at_the_top": {"bonds_to_the_slab_Å": {"Si5–Si(s)": [2.67], "H7–Si(s)": [1.59]}, "own_bonds_Å": {"Si1–H2": 1.49, "Si1–H3": 1.48, "Si1–H4": 1.5, "Si1–Si5": 2.37, "Si5–H6": 1.49, "Si5–Si8": 2.38, "Si8–H9": 1.5, "Si8–H10": 1.49, "Si8–H11": 1.49}, "bader_charge_e": -0.22, "bader_charges_e": {"Si1": 2.06, "Si5": 0.68, "Si8": 2.04}, "work_function_eV": {"the_layer_alone": 5.82, "with_it": 5.5}, "wavenumbers_cm-1": "746i 53 66 105 117 118 149 161 178 372 383 393 456 483 490 545 604 646 676 823 848 905 916 923 930 1623 2091 2144 2155 2163 2184 2208 2209", "to_the_nearest_spectators_Å": ["H11–Cl(l) 2.72", "H6–Cl(l) 2.75", "H3–Cl(l) 2.95"], "structure_Å": "Si1 0.00 0.00 3.08; H2 0.29 1.23 3.86; H3 1.25 -0.61 2.56; H4 -0.70 -0.97 3.99; Si5 -1.87 0.42 1.68; H6 -2.60 -0.86 1.44; H7 -2.68 1.72 0.33; Si8 -3.07 1.71 3.29; H9 -2.13 1.91 4.43; H10 -4.25 0.94 3.77; H11 -3.47 3.04 2.77; Si(s) -1.92 1.08 -0.90; Cl(l) -5.30 4.06 1.04; Cl(l) -4.35 -2.94 1.06; Cl(l) 2.28 -1.56 -0.04"}}, "notes": ["In RPBE the reactant lies above the free molecule at this structure, so barriers and rates from that state mean little there."], "notes_on_the_results": {"doubts": ["Si3H8*, with the layer, moves an atom of the slab by about 1.75 Å, so it doesn't simply lie on the face as that was cut.", "H*, with the layer, moves an atom of the slab by about 1.74 Å, so it doesn't simply lie on the face as that was cut.", "SiH3SiHSiH3*, with the layer, moves an atom of the slab by about 1.75 Å, so it doesn't simply lie on the face as that was cut.", "The top, with the layer, moves an atom of the slab by about 1.68 Å, so it doesn't simply lie on the face as that was cut."]}, "run_times": ["a search for a fragment's layers with the learned potential PET-MAD (102 atoms): 2,910 s on 16 vCPUs (AMD EPYC).", "anneals by molecular dynamics, and relaxations with a learned potential, and not DFT (94 atoms): 142 s on one shared H100.", "relaxations with a learned potential, and not DFT (94 atoms): 2 s on one shared H100.", "rev-vdW-DF2 relaxation of a slab in our DFT code, 5 runs (94 atoms): 66 to 220 s each on 16 vCPUs (AMD EPYC, Intel Xeon).", "rev-vdW-DF2 single point on a slab in our DFT code, with a search for lower electronic states, 4 runs (94 to 105 atoms): 36 to 281 s each on 16 vCPUs (AMD EPYC, Intel Xeon).", "a search for a fragment's poses with the learned potential PET-MAD (95 atoms): 637 s on 16 vCPUs (AMD EPYC).", "a search for a step's saddles with the learned potential PET-MAD, 2 runs (95 to 105 atoms): 1,166 to 1,570 s each on 16 vCPUs (AMD EPYC).", "a search for a fragment's poses among spectators with the learned potential PET-MAD (105 atoms): 1,178 s on 16 vCPUs (Intel Xeon).", "rev-vdW-DF2 search for a saddle and its ends in our DFT code, with the learned potential PET-MAD choosing the steps (105 atoms): 844 s on 16 vCPUs (AMD EPYC).", "r²SCAN+rVV10 single point on a slab in our DFT code, with a search for lower electronic states, 2 runs (94 to 105 atoms): 123 to 185 s each on 16 vCPUs (AMD EPYC, Intel Xeon).", "optB88-vdW single point on a slab in our DFT code, with a search for lower electronic states, 2 runs (94 to 105 atoms): 36 to 42 s each on 16 vCPUs (AMD EPYC).", "RPBE single point on a slab in our DFT code, with a search for lower electronic states, 2 runs (94 to 105 atoms): 33 to 74 s each on 16 vCPUs (AMD EPYC, Intel Xeon).", "rev-vdW-DF2 force constants of an adsorbate by finite differences in our DFT code, 2 runs (105 atoms): 337 to 484 s each on 16 vCPUs (AMD EPYC)."]}